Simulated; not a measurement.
{"film": "amorphous In–Ga–Zn oxide (In:Ga:Zn = 1:4:1)", "defect": "one added H", "method": "Plane-wave PAW DFT in VASP 6.6.1, with the potentials In_d, Ga_d_GW, Zn, O and H, at 450 eV, in a periodic amorphous cell of about 72 metal atoms, made self-consistent at the one k-point (¼, ¼, ¼). Each run begins with a rough one in PBEsol, which in a charged cell gives a BRMIX warning, as it starts from neutral atoms. Every run is a single point at a structure that r²SCAN relaxed in our DFT code, in a cell that a learned potential had quenched. A defect's structure is a minimum from a search about one site. It needn't be the lowest there, nor its charge the stable one. The cell has one defect for about 100 O, and a uniform background cancels any charge. Its O are matched to the perfect film's by the least movement, which also names any vacant site, and a distance from the defect is from the nearest of that site and its H. r²SCAN and LAK are meta-GGAs, and HSE06 is a screened hybrid. A quadrupole coupling, as NMR sees it, is C_Q = eQV_zz/h, where V_zz is the largest principal value in size of the electric field gradient at the nucleus, with the atoms at rest and no spin. η is that tensor's asymmetry, from 0 to 1, and near 1 the sign of C_Q means little. Q is 2.85783 for ²H, −25.58 for ¹⁷O, 772 for ¹¹⁵In, 107 for ⁷¹Ga and 122 for ⁶⁷Zn, in mb (Pyykkö, Mol. Phys. 116, 1328, 2018), the last good to 8%. The cores are frozen, so their polarisation is left out. The atoms described are any H, any hydroxyl's O, the nearest metal to any H on metal and, where electrons are trapped, the nearby metal or pair of metals whose spheres gain most s electrons in r²SCAN. Beside an H, those must also match the metals that hold the electrons in our DFT code. If that leaves no O or no metal, the most changed one is added, which is that within 4 Å whose 1s level the defect moves most, up or down. In, Ga and Zn count as bonded to O within 2.65, 2.35 and 2.5 Å, and to H within 2.45, 2.2 and 2.25, and H to O within 1.3.", "film's_making": "The film is modelled by 8 cubic, periodic and stoichiometric cells of 174 atoms, with no surface and no hydrogen of their own. A learned potential cooled each from a melt, at 10 K/ps from 1,900 to 700 K, at no pressure. r²SCAN relaxed the cells to zero pressure, though a cube keeps a shear stress of about 1 GPa, and aged them: it put a vacancy (neutral, and +2) or a proton at each O, or a hydride beside each metal atom, relaxed, undid that and relaxed again, and kept any form that was over 0.04 eV lower with no O–O or metal–metal bond. A wider search can still find lower ones. A sputtered or ALD film isn't made so, and its structure may differ.", "known_errors": "Against PySCF's r²SCAN with all electrons in 11 small molecules, the gradients at In, Ga and Zn were on average 10 to 12% too small with the usual potentials, and 2 to 4% with semicore ones, which free the next s and p shells. With either they were about 4% too small at O, and 3% too large at H. In four cells of amorphous InGaZnO₄, semicore potentials raised In's by 10%, Ga's by 9% and Zn's by 4%. No value here is corrected for that. In five defects' cells with the usual potentials, a cutoff of 600 eV or four k-points moved an element's in r²SCAN by under 1% on average. No larger cell was tried, and no second code has repeated a film.", "lab_check": "Against seven measured couplings of Zn, Ga and O in crystalline oxides and hydroxides, r²SCAN's median miss was 20%, which misses our bar of 15%, LAK's 20% and HSE06's 18%. r²SCAN's were 20 to 26% too small at three Ga, 43% at the one Zn, and up to 17% too large at three O. With semicore potentials, which we tried afterwards, its median miss was 18%. We found none at In or H, or in a film.", "series": "Quadrupole couplings: added H atoms in amorphous In–Ga–Zn oxide (In:Ga:Zn = 1:4:1)", "cell": {"name": "cell 8, site 73", "atoms_with_no_defect": "In12 Ga48 Zn12 O102", "side_Å": 12.8, "film's_density_g/cm³": 5.53}, "charge": "−1", "hydrogen_is": "a hydroxyl", "atoms_within_4_Å_of_the_defect_or_described_below,_by_their_numbers_in_this_cell,_xyz_in_Å": "H 174: 0.00 0.00 0.00; O 98: 0.24 0.75 -0.57; O 129: -0.23 -1.46 1.20; Ga 49: -1.01 1.62 -1.67; O 141: -1.48 1.07 1.81; Ga 15: -1.95 -0.70 1.62; O 139: -0.81 -2.15 -1.48; In 4: 1.90 0.71 -1.87; Ga 43: 0.12 -2.79 -0.05; O 128: -2.04 0.30 -2.41; O 74: -3.03 -1.05 -0.04; O 73: 1.86 -2.61 -0.54; O 168: 0.85 -0.59 -3.26; O 160: -1.81 2.87 -0.67; O 138: 2.46 2.41 -0.76; Ga 37: -2.58 -1.68 -1.88; Ga 32: 3.19 -1.64 0.42; In 3: 0.65 -1.76 3.15; Zn 68: -0.36 1.68 3.28; O 80: 3.41 -0.65 -1.29; O 105: 0.23 2.10 -3.05; O 143: 0.99 0.25 3.67; Ga 35: -0.07 -2.17 -3.24; O 116: 2.56 -2.12 2.10; Ga 41: 2.49 2.92 0.99; In 6: -3.85 -2.48 1.42", "about_this_form": ["Its H is bonded as at charge +1, and metals nearby trap the two further electrons. Except in Ga-rich films with no In, such forms nearly always lie over their site's form at +1 in HSE06, even with the Fermi level at the conduction edge."], "nuclei": [{"nucleus": "²H of atom 174", "is": "a hydroxyl's H", "neighbours_(and_how_many_O_each_metal_has)": "nearest O at 0.974 and 1.91 Å; its O has Ga at 1.88 Å (4 O), In at 2.10 Å (6 O)", "C_Q_MHz": {"r²SCAN": 0.261, "LAK": 0.261, "HSE06": 0.262}, "η": {"r²SCAN": 0.09, "LAK": 0.09, "HSE06": 0.09}}, {"nucleus": "¹⁷O of atom 98", "is": "a hydroxyl's O", "neighbours_(and_how_many_O_each_metal_has)": "Ga at 1.88 Å (4 O), In at 2.10 Å (6 O); H at 0.974 Å", "from_the_defect_Å": 0.97, "in_the_perfect_film": "Ga at 1.84 Å (4 O), Ga at 1.88 Å (4 O), In at 2.15 Å (6 O)", "moved_from_there_Å": 0.35, "in_the_perfect_film_in_r²SCAN": {"C_Q_MHz": 6.36, "η": 0.51}, "C_Q_MHz": {"r²SCAN": 6.66, "LAK": -6.52, "HSE06": 6.79}, "η": {"r²SCAN": 0.94, "LAK": 0.97, "HSE06": 0.93}}, {"nucleus": "⁷¹Ga of atom 15", "is": "a metal with a share of the trapped electrons", "neighbours": "O at 1.84, 1.92 and 2.01 Å; nearest metal In at 2.61 Å", "from_the_defect_Å": 2.63, "in_the_perfect_film": "O at 1.83, 1.84, 1.84 and 1.94 Å; nearest metal Ga at 3.04 Å", "moved_from_there_Å": 1.43, "s_electrons_gained_in_r²SCAN": 0.15, "in_the_perfect_film_in_r²SCAN": {"C_Q_MHz": 13.0, "η": 0.36}, "C_Q_MHz": {"r²SCAN": -23.7, "LAK": -25.1, "HSE06": -25.1}, "η": {"r²SCAN": 0.7, "LAK": 0.67, "HSE06": 0.67}}, {"nucleus": "¹¹⁵In of atom 6", "is": "a metal with a share of the trapped electrons", "neighbours": "O at 2.07, 2.10, 2.11 and 2.21 Å; nearest metal Ga at 2.61 Å", "from_the_defect_Å": 4.79, "in_the_perfect_film": "O at 2.05, 2.07, 2.10 and 2.11 Å; nearest metal Ga at 3.27 Å", "moved_from_there_Å": 0.3, "s_electrons_gained_in_r²SCAN": 0.05, "in_the_perfect_film_in_r²SCAN": {"C_Q_MHz": 221, "η": 0.71}, "C_Q_MHz": {"r²SCAN": 257, "LAK": 257, "HSE06": 269}, "η": {"r²SCAN": 0.53, "LAK": 0.54, "HSE06": 0.53}}], "other_atoms_within_4_Å": {"columns": "the atom (and its neighbours), its distance from the defect in Å, C_Q in MHz in the perfect film in r²SCAN, the same here in r²SCAN, LAK and HSE06, and η here in r²SCAN", "rows": ["O 129 (InGa2) 1.91 5.29 -4.00 -3.83 4.17 0.98", "Ga 49 (4 O) 2.54 -16.6 -20.1 -20.2 -20.7 0.66", "O 141 (InGaZn) 2.57 5.65 5.29 4.98 5.49 0.33", "O 139 (Ga3) 2.74 4.82 5.12 4.82 5.28 0.31", "In 4 (6 O) 2.76 161 -159 -156 -166 0.97", "Ga 43 (4 O) 2.80 16.5 14.0 14.2 14.6 0.19", "O 128 (Ga3) 3.18 5.12 4.71 4.46 4.86 0.76", "O 74 (InGa2Zn) 3.20 3.83 -2.01 -1.89 -2.04 0.84", "O 73 (InGa2) 3.26 5.25 5.28 4.93 5.52 0.52", "O 168 (InGa2) 3.43 5.20 5.38 5.05 5.56 0.19", "O 160 (InGa2) 3.46 4.26 4.59 4.18 4.86 0.77", "O 138 (In2Ga) 3.52 5.10 4.86 4.43 5.13 0.63", "Ga 37 (6 O) 3.61 -26.1 -22.7 -23.0 -23.3 0.30", "Ga 32 (5 O) 3.61 19.7 19.3 19.5 20.1 0.18", "In 3 (6 O) 3.67 -121 -147 -146 -154 0.76", "Zn 68 (5 O) 3.70 -19.8 -17.1 -17.6 -17.8 0.50", "O 80 (InGa2) 3.70 3.62 3.46 3.27 3.60 0.42", "O 105 (In2Ga2) 3.71 3.81 3.94 3.80 3.99 0.33", "O 143 (InGaZn, was InGa2Zn) 3.81 -3.66 -4.60 -4.36 -4.80 0.93", "Ga 35 (4 O) 3.90 20.3 20.1 20.3 20.8 0.34", "O 116 (InGa2) 3.93 3.75 3.37 3.08 3.60 0.70", "Ga 41 (4 O) 3.96 -17.1 -16.4 -16.3 -17.2 0.68"]}, "run_times": ["r²SCAN ground state, with core levels and field gradients, in VASP, 2 runs (174 to 175 atoms): 701 to 799 s each on 16 vCPUs (AMD EPYC).", "LAK ground state, with core levels and field gradients, in VASP (175 atoms): 826 s on 16 vCPUs (Intel Xeon).", "HSE06 ground state, with core levels and field gradients, in VASP (175 atoms): 3,823 s on 16 vCPUs (Intel Xeon)."]}